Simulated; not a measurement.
{"formula": "BaY2Te4", "space_group": "Pnma", "property": "point defect", "of": {"defect": "Gd on Y's site", "site": ["Y", "4c", 0.059, 0.25, 0.3906]}, "method": {"name": "r²SCAN+rVV10 supercell at one k-point, searched from several starting structures in PBEsol, relaxed in VASP, given its energies by single points in our DFT code, corrected for its size, and set against HSE06's band edges, with the 4f electrons of Gd held in the core, as many as Gd³⁺ has, but only in VASP", "program": "VASP 6.6.1 for the supercells' structures, with our DFT code for their energies, our DFT code for the band edges and the permittivity, and pydefect 0.10.1 for the correction", "known_error": "This sort of defect wasn't checked systematically, but donors' levels deeper than 0.1 eV were 0.4 eV from measured ones on average, and anion vacancies' 0.6 eV; any level at which the 4f shell of Gd gains or loses an electron is missing, and so is any charge that needs one; formation energies were 0.5 eV off for Schottky and Frenkel pairs, nearly all in halides, and a like calculation of neutral oxygen vacancies was 0.8 eV off. All those tests but the oxygen vacancies' had VASP's energies for the supercells, and not our DFT code's. The cells weren't relaxed again in our DFT code, which would usually change the energies only slightly."}, "notes": ["Charges from +2 to −2 were calculated, in a supercell of 84 atoms whose images lie 13.4 Å apart. There, at one mean-value k-point, away from Γ, VASP relaxed 16 defect structures with PBEsol, and then, with r²SCAN+rVV10, the best at each charge that the defect held. A relaxation stops, often at its first step in the second functional, once it is predicted to gain under 4 meV more in the first or 8 meV in the second, and that gain is counted. One that runs out of steps may have up to 50 meV left. The size correction (after Kumagai and Oba) uses a static permittivity of 14.2 to 15.8 by axis. Of two sites it is on the one that is lowest at a charge of 0, by 0.01 eV in PBEsol. Its other charges were started only there, and on another site its levels may differ.", "An electron that might trap itself beside it wasn't sought. Only the nearest neighbours are listed, so longer bonds may be left out.", "The remaining notes are on the crystal's structure and ground state.", "Without spin–orbit coupling, a narrow gap in r²SCAN+rVV10 of a compound of Sb, Te, Hg or Tl can be too wide as well as too narrow.", "With spin–orbit coupling a gap in r²SCAN+rVV10 is usually too narrow, so it needn't be nearer the real one than the gap without."], "caution": "The crystal's structure or ground state is in some doubt; see the notes after the results.", "structure": {"cell": {"a": 13.708, "b": 4.458, "c": 16.193}, "sites": [["Ba", "4c", 0.2385, 0.25, 0.1695], ["Y", "4c", 0.059, 0.25, 0.3906], ["Y", "4c", 0.0815, 0.25, 0.9036], ["Te", "4c", 0.0914, 0.25, 0.5765], ["Te", "4c", 0.2956, 0.25, 0.8387], ["Te", "4c", 0.3723, 0.25, 0.5292], ["Te", "4c", 0.4726, 0.25, 0.284]], "relaxed_in": "r²SCAN+rVV10", "starting_structure": "a measured one from the Crystallography Open Database"}, "values": {"host_band_gap_eV": 1.41, "stable_charges": [0], "transition_levels": [], "formation_energy_with_fermi_level_at_valence_band_top_eV": {"0": 0.0}, "formation_energy_with_fermi_level_in_mid_gap_eV": 0.0, "growth_for_these_energies": {"favours_the_defect": "most", "chemical_potentials_from_elements_at_0_K_eV": {"Gd": -3.87, "Y": -3.98}, "in_equilibrium_with": ["solid BaGd₂Te₄ from the Materials Project"]}}, "ground_state": {"method": "r²SCAN+rVV10", "program": "our DFT code", "energy_above_hull_meV_per_atom": 0, "magnetic_order": "none"}, "notes_on_the_results": {"notes": ["Aligned by the mean electrostatic potential, HSE06's valence-band top lies 0.22 eV below r²SCAN+rVV10's, and its conduction-band bottom 0.11 eV above r²SCAN+rVV10's, whose gap is 1.08 eV with the supercell's settings. These values leave out spin–orbit coupling, which narrows the ground state's gap by 0.20 eV. Unless it is said below, a deep level stays put while those edges move, so its depth changes by that edge's shift.", "The formation energies and levels are from single points in our DFT code with r²SCAN+rVV10, at the same k-point, on the structures that VASP relaxed: the perfect cell's and the defect's at a charge of 0. The elements' energies are our DFT code's too, as the chemical potentials are. The structures, the spins and the orbitals that decide which states count are VASP's. So are r²SCAN's own gap and band edges above. In our DFT code, Gd's seven 4f electrons are in the valence, with their spins parallel to any others.", "The defect is neutral at every Fermi level, with no level in the gap.", "At a charge of 0, it has 6 Te at 3.05 to 3.12 Å, where Y had 6 Te at 3.04 to 3.11 Å.", "In VASP the 4f electrons of Gd are held in the core, so any band edge, level or trapping that they would bring is left out.", "The remaining notes are on the crystal's structure and ground state.", "The ground state's band edges weren't searched for again with spin–orbit coupling, so its gap with that may be too wide."]}, "run_times": {"this_property": ["Our DFT code, r²SCAN single point (28 atoms, 12 k-points): 37 s on 4 vCPUs (AMD EPYC).", "Our DFT code, r²SCAN single point (28 atoms, 60 k-points): 29 s on 16 vCPUs (AMD EPYC).", "Our DFT code, r²SCAN single point with band energies, 2 runs (28 atoms, 12 k-points): 16 s (bands at 7 k-points) and 62 s (bands at 76 k-points) on 16 vCPUs (AMD EPYC).", "Our DFT code, HSE06 single point with band energies (28 atoms, 6 k-points, bands at 2 k-points): 6.2 min on 32 vCPUs (Intel Xeon).", "Our DFT code, r²SCAN single point with band energies (28 atoms, 24 k-points, bands at 4 k-points): 62 s on 4 vCPUs (Intel Xeon Platinum 8259CL).", "Our DFT code, r²SCAN DFPT Γ-point phonons, permittivity and Born charges with their ground state (28 atoms, 24 k-points, further k-points of its own for the field's response): 13 s on one H100 GPU.", "pydefect, finite-size charge corrections, 14 runs: 2 to 6 s each on 4 vCPUs, summing to 46 s.", "Our DFT code, r²SCAN+rVV10 single point (84 atoms, 1 k-point, spin-polarised): 79 s on 16 vCPUs (Intel Xeon).", "Our DFT code, r²SCAN+rVV10 single point (84 atoms, 1 k-point): 2.7 min on 4 vCPUs (Intel Xeon).", "Our DFT code, r²SCAN+rVV10 single point with band energies (28 atoms, 24 k-points, bands at 4 k-points): 2.3 min on 4 vCPUs (Intel Xeon).", "Its runs, timed or not, include those on the perfect crystal, and any on an element, but not those behind its hull of competing phases."]}}